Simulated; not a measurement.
{"formula": "NbMnGaC", "space_group": "P-3m1", "property": "magnetocrystalline anisotropy and orbital moments", "method": {"name": "r²SCAN with spin–orbit coupling, in the projected form, by second variation, summed by tetrahedra", "program": "dft", "known_error": "On 20 ferromagnetic metals in our tests, given their measured structures and orders, it had the measured easy direction for 16 and the anisotropy constant within a factor of two for 10, but another order can reverse its sign. r²SCAN has no unique form for spins that can tilt. On 60 random magnets with small cells, in the DFT code but with smearing, older PAW data and coarser k-meshes, the spin–orbit part in its multicollinear form, which we trust less, differed from the projected form's by a median of 21%, and had the other sign for 6. In the projected form, second variation came within 10% of self-consistent runs for 56 of the 58 of those that had both."}, "notes": ["The anisotropy field is 2K/M, the magnetic hardness is √(K/μ₀M²), and the bound on the energy product is for a coercivity as large as that field.", "The anisotropy is for 0 K, and includes the dipolar energy. We haven't tested the orbital moments against measurements.", "An element's sites are numbered as they come in the structure.", "The remaining notes are on the crystal's structure and ground state.", "r²SCAN can give a metal moments that are too large, or that the real one lacks, and can choose the wrong order."], "values": {"anisotropy_constant_MJ_per_m3": 0.41, "anisotropy_energy_meV_per_magnetic_atom": 0.13, "easy_axis": "c", "direction_is_clear_of_the_k_point_error": true, "anisotropy_field_T": 1.8, "magnetic_hardness_parameter": 1.28, "bound_on_the_energy_product_kJ_per_m3": 62, "spin_magnetisation_T": 0.56, "orbital_moments_μB": {"spins along c": {"Mn": 0.022, "Ga": 0.0}, "spins along a": {"Mn": 0.019, "Ga": -0.002}}}, "structure": {"cell": {"a": 3.04, "c": 13.009}, "sites": [["Nb", "2d", "1/3", "2/3", 0.0974], ["Mn", "2d", "1/3", "2/3", 0.4235], ["Ga", "2d", "1/3", "2/3", 0.7327], ["C", "1a", 0, 0, 0], ["C", "1b", 0, 0, 0.5]], "relaxed_in": "r²SCAN", "starting_structure": "a calculated one from the Open Quantum Materials Database"}, "ground_state": {"method": "r²SCAN", "program": "dft", "energy_above_hull_meV_per_atom": 85, "magnetic_order": "ferromagnetic"}, "notes_on_the_results": {"notes": ["Spin–orbit coupling is added to the collinear state by second variation. In r²SCAN the spin moments within atomic spheres are Mn 2.50, Ga −0.06, C2 −0.32 μB. The magnetic atoms are taken to be those of Mn.", "The easy axis is c. Spins at right angles to it, along a, cost 0.132 meV per magnetic atom more, so K = 0.41 MJ/m³, to within about 0.01 from the k-points and how they are summed.", "In meV per magnetic atom, the energy along a less that along c is made of +0.189 from spin–orbit coupling in second variation with smearing, +0.008 from removing the smearing and −0.064 from the dipolar fields between the atoms (without a sample's shape). Half the change in each element's spin–orbit energy is Nb −0.007, Mn +0.183, Ga +0.010, C +0.000. That splits what two elements cause together equally between them, and would add up to the first part if second order were exact.", "Orbital moments are means over a site's atoms, projected on orthogonalised (Löwdin) atomic orbitals, in second variation, and positive where parallel to the atom's spin.", "The dipolar part is summed over the spin density of the run without spin–orbit coupling. It leaves out each atom's field on itself, taking an atom to be all the points that lie nearest to it. With touching spheres as the atoms, it would be −0.060 meV per magnetic atom, in place of −0.064.", "In its projected form, r²SCAN sees the spin density only along the direction that is being tested, so a tilt of the spins away from that direction has no exchange field.", "The finest k-mesh has 3,456 points. The directions' energies are summed on it by tetrahedra, which have no smearing but converge more slowly with the k-mesh. The density, the spin and orbital moments and the elements' shares have a Gaussian smearing of 0.1 eV. The PAW data and the cutoff, of 528 eV, are the defaults of the DFT code."]}, "run_times": {"this_property": ["r²SCAN single point (8 atoms, 432 k-points, spin-polarised): 17 s on 4 vCPUs (Intel Xeon).", "NumPy and SciPy, dipolar sum over the spin density: 4 s on 4 vCPUs (Intel Xeon).", "r²SCAN single point with force-theorem magnetic anisotropy, continued from the converged state (8 atoms, 432 k-points, 3,456-point k-mesh for the non-self-consistent bands, spin-polarised): 2.6 min on 4 vCPUs (Intel Xeon).", "Together these used 12 vCPU-minutes."]}}